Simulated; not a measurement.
{"formula": "NH4Ge3O4(BO4)", "space_group": "P-1", "property": "Seebeck coefficient against doping and temperature", "of": {"carriers": "electrons"}, "method": {"name": "Boltzmann equation at a constant relaxation time, on HSE06's bands with spin–orbit coupling, as our own script fitted them to its levels and r²SCAN's", "program": "The DFT code and BoltzTraP2 26.3.1", "known_error": "In our only tests with gaps over 1 eV in r²SCAN, on three oxides and TiCoSb, whose gaps reach 2.2 eV, it fell short of all 14 measured coefficients, typically by a third."}, "notes": ["BoltzTraP2 interpolated the bands from 156 k-points that symmetry leaves distinct, and misses further points near the edges by about 1 meV.", "Each mass is that of one parabolic band with as many electrons and the same conductivity or Seebeck coefficient.", "The values without an axis are for grains of all orientations side by side. In so low a symmetry the axes are the conductivity's principal ones, which are found anew at each doping and temperature.", "While one sign of carrier conducts, the coefficient depends on how the relaxation time changes with energy, and not on its length. The second set of values has scattering in proportion to the density of states, which in doped crystals missed measurements by more, nearly always falling short, and sometimes had the wrong sign.", "The highest power factor is sought among the dopings of 10¹⁷ to 10²¹ per cm³ that give the coefficient the carriers' own sign, and leave the Fermi level within 0.5 eV of the gap.", "Doping only moves the Fermi level in the static crystal's bands, which is crude at 10²¹ per cm³. Phonon drag and polarons are left out, and whether the crystal can be so doped or so heated isn't calculated.", "The remaining notes are on the crystal's structure and ground state.", "The gap in r²SCAN is typically 20 to 30% too narrow, by our tests."], "caution": "Some of these results are doubtful; see the notes after them.", "structure": {"cell": {"a": 7.08, "b": 7.409, "c": 7.672, "alpha": 101.88, "beta": 103.1, "gamma": 105.56}, "sites": [["N", "2i", 0.1933, 0.3372, 0.3302], ["H", "2i", 0.036, 0.2681, 0.289], ["H", "2i", 0.2482, 0.3138, 0.2174], ["H", "2i", 0.2251, 0.4848, 0.3892], ["H", "2i", 0.2605, 0.2769, 0.4246], ["Ge", "2i", 0.2251, 0.215, 0.8007], ["Ge", "2i", 0.2478, 0.8446, 0.2657], ["Ge", "2i", 0.3415, 0.6668, 0.897], ["B", "2i", 0.3426, 0.8977, 0.6442], ["O", "2i", 0.019, 0.8942, 0.1845], ["O", "2i", 0.2418, 0.4327, 0.7372], ["O", "2i", 0.2476, 0.6503, 0.0874], ["O", "2i", 0.2504, 0.8178, 0.7798], ["O", "2i", 0.2547, 0.7523, 0.458], ["O", "2i", 0.2891, 0.0746, 0.629], ["O", "2i", 0.3897, 0.2765, 0.0294], ["O", "2i", 0.4361, 0.0604, 0.2916]], "relaxed_in": "r²SCAN", "starting_structure": "a measured one from the Crystallography Open Database"}, "values": {"net_doping_per_cm3": [1e+18, 1e+19, 1e+20, 1e+21], "seebeck_coefficient_microvolt_per_K": {"300 K": [-403, -212, -68, null], "600 K": [-493, -298, -124, null], "900 K": [-547, -350, -166, null]}, "seebeck_coefficient_with_scattering_by_density_of_states_microvolt_per_K": {"300 K": [-353, -169, -43, null], "600 K": [-443, -249, -85, null], "900 K": [-495, -299, -120, null]}, "seebeck_coefficient_by_axis_microvolt_per_K": {"best conducting": {"300 K": [-403, -212, -68, null], "600 K": [-494, -298, -125, null], "900 K": [-548, -351, -168, null]}, "second": {"300 K": [-403, -212, -68, null], "600 K": [-493, -297, -124, null], "900 K": [-547, -350, -166, null]}, "third": {"300 K": [-402, -212, -68, null], "600 K": [-492, -297, -123, null], "900 K": [-546, -349, -165, null]}}, "conductivity_over_relaxation_time_1e18_per_ohm_m_s": {"300 K": [0.056, 0.56, 5.3, null], "600 K": [0.054, 0.54, 5.2, null], "900 K": [0.052, 0.52, 5.0, null]}, "conductivity_over_relaxation_time_by_axis_1e18_per_ohm_m_s": {"best conducting": {"300 K": [0.06, 0.6, 5.7, null], "600 K": [0.058, 0.58, 5.6, null], "900 K": [0.056, 0.56, 5.4, null]}, "second": {"300 K": [0.055, 0.54, 5.2, null], "600 K": [0.053, 0.53, 5.0, null], "900 K": [0.051, 0.51, 4.9, null]}, "third": {"300 K": [0.053, 0.53, 5.0, null], "600 K": [0.051, 0.51, 4.9, null], "900 K": [0.049, 0.49, 4.7, null]}}, "fermi_level_above_the_conduction_band_bottom_eV": {"300 K": [-0.06, 0.01, 0.15, null], "600 K": [-0.17, -0.04, 0.13, null], "900 K": [-0.3, -0.12, 0.11, null]}, "conductivity_mass_in_electron_masses": {"300 K": [0.5, 0.51, 0.53, null], "600 K": [0.52, 0.52, 0.55, null], "900 K": [0.54, 0.54, 0.56, null]}, "seebeck_mass_in_electron_masses": {"300 K": [0.49, 0.49, 0.5, null], "600 K": [0.5, 0.5, 0.51, null], "900 K": [0.5, 0.51, 0.51, null]}, "highest_power_factor_over_relaxation_time_1e10_W_per_m_K2_s": {"300 K": 2.9, "600 K": 7.9, "900 K": 14}, "doping_at_that_power_factor_per_cm3": {"300 K": 3e+19, "600 K": 8e+19, "900 K": 2e+20}, "seebeck_coefficient_at_that_power_factor_microvolt_per_K": {"300 K": -129, "600 K": -136, "900 K": -138}, "gap_of_these_bands_eV": 5.3}, "ground_state": {"method": "r²SCAN", "program": "dft", "energy_above_hull_meV_per_atom": 7, "magnetic_order": "none"}, "notes_on_the_results": {"notes": ["The bands are r²SCAN's, corrected by a fit to HSE06's own levels at 40 k-points. Near the edges the fit misses a point that is left out of it by about 1 meV, on average.", "The bands have a gap of 5.30 eV, against a gap of 4.05 eV in r²SCAN with spin–orbit coupling.", "Within 0.3 eV of their bottom, the conduction bands have minima at Γ (one valley).", "A null Seebeck coefficient at one doping is where the Fermi level would lie over 0.5 eV beyond the gap, which wasn't calculated."]}, "run_times": {"this_property": ["r²SCAN+SOC single point with band energies, 5 runs (34 atoms, 36 k-points): from 48 s (bands at 32 k-points) to 82 s (bands at 49 k-points) on 16 vCPUs (Intel Xeon), summing to 5.0 min.", "Gaussian-process model of a hybrid's correction to the bands, 3 runs: 2 to 5 s each on 4 vCPUs (AMD EPYC), summing to 9 s.", "HSE06+SOC single point with band energies, 5 runs (34 atoms, 18 k-points, bands at 6 k-points, light settings): 83 s to 3.1 min each on 32 vCPUs, summing to 12 min.", "BoltzTraP2, band interpolation and Boltzmann transport (34 atoms, 12 bands, 156 irreducible k-points): 5 s on 4 vCPUs (AMD EPYC).", "BoltzTraP2, band interpolation and search for valleys (34 atoms, 12 bands, 156 irreducible k-points): 3 s on 4 vCPUs (AMD EPYC).", "Together these used 7.9 vCPU-hours."]}}